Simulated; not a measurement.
{"title": "Selective deposition: binding and first reactions of SiMe₃(NMe₂) [(dimethylamino)trimethylsilane] on amorphous Si₃N₄ with 4.3 F and 4.3 NH per nm²", "notation": "A star marks what is bound to the surface. Me is methyl and NMe₂ is dimethylamido.", "series": [{"series": "Selective deposition: SiMe₃(NMe₂) [(dimethylamino)trimethylsilane] on each surface", "what_changes": "the surface"}, {"series": "Selective deposition: each inhibitor on amorphous Si₃N₄ with 4.3 F and 4.3 NH per nm²", "what_changes": "the inhibitor"}], "method": {"slab": "The slab was cut from a glass that learned NEP potentials quenched from the melt, and that r²SCAN+rVV10 relaxed to zero stress. Its lower part is held, and the cut bonds there are capped with H. The learned PET-MAD-S 1.6 annealed both the glass and the slab's top, and r²SCAN+rVV10 then chose among several forms. For this record DFT relaxed all but the 39 held atoms of the slab's 95 (Si₃₁N₄₁H₁₈F₅), in a periodic cell of 10.73 by 10.87 Å at 87° (1.16 nm²) that is 30 Å high.", "dft": "Plane-wave PAW DFT, with a cutoff of 570 eV (around which the plane waves fade out), the Γ point alone, Gaussian smearing of 0.01 eV and a dipole correction. Each gas is one molecule in a box, at the same cutoff. Structures were converged on r²SCAN+rVV10's own forces, to 0.03 eV/Å unless a doubt says otherwise, by our optimiser, in which a learned potential only chooses the next point. Each energy is then a single point with a search for lower electronic states, magnetic ones included. The values in HSE06-D3(BJ), optB88-vdW, rev-vdW-DF2 and ωB97M-V are such single points on r²SCAN+rVV10's structures, and not those methods' own minima or saddles.", "search_for_poses": "Poses of the whole molecule were proposed by the learned potential PET-MAD-S 1.6.0 and another learned potential, from 240 starts and by brief heating. DFT relaxed 6 of the lowest. The bound state is the lowest that stayed whole, of those and of the reactions' own starts, and a lower one may exist.", "search_for_reactions": "The sorts of reaction were chosen by rule, from the molecule's groups and the face's sites. Each was searched with the potential PET-MAD (PET-MAD-S 1.6, learned from r²SCAN without spin), with D3(BJ) added, from many docked starts at a few sites of each kind and from the lowest poses, by climbing from half-made bonds and by driving them. A second search with a learned potential proposed further paths. DFT followed the likeliest paths of the likeliest sorts, going by their tops and by how firmly their products are held. A product is its own path's, and a lower one may lie at another site. A saddle has a negative curvature in DFT, and was followed down on both sides. No barrier was searched for between the gas, the bound state and a path's own start. A lower path, or another reaction altogether, may exist.", "warnings": "The optimiser's points go through the program's interface for dynamics, which can warn of a trajectory's energy whenever the search jumps to an unrelated structure. A real change of electronic state at a given structure shows against its single point, and is then listed as a doubt.", "states": "All of these are r²SCAN+rVV10's, unless a key names another method. An atom's number is its place in the cell, and a bonded neighbour is any atom within about 1.3 times the sum of the covalent radii, which at a saddle can be a mere contact. Energies count from the surface before the step, with any arriving gas far away. An imaginary wavenumber is from DFT's curvature along a direction that the optimiser's model gave, so its size is a lower limit. A slab's gap and edges are those of the whole thin slab at its k-points, surface states and underside included, so they aren't the material's own. Where a molecule has no bound empty level, its LUMO is a state of its box. The dipole is the whole cell's, and is positive where its positive end is on top. Lists of vibrations hold the other atoms still, and so can give a smaller imaginary one. Positions are those of the molecule and the atoms that hold it, with the vacuum along +z."}, "known_errors": ["This method's transition states missed our check against measurements: r²SCAN+rVV10 put 18 of 19, mostly of small molecules on silicon and metals, lower against the gas than experiments do, and was off by 0.38 eV on average (76% of their mean size, or 3.7 decades in a rate at 250 °C), and rev-vdW-DF2 by 0.30 eV (59%). A second check judged r²SCAN+rVV10's mean errors by pass marks that we fixed beforehand. Its measurements are mostly of small molecules, and its desorptions mostly of weakly bound ones, near 200 K. The 55 free-energy barriers to desorption from metals were 22% off, mostly too high, which passes, but is no better than guessing one value for all (rev-vdW-DF2 was 30% off, mostly too low, and misses). Without Au and Ag r²SCAN+rVV10's error is 32%, which would miss. The 31 on bare oxides and graphite were 18% off, which passes (rev-vdW-DF2 was 29% off, and misses). The 20 prefactors of desorption were 1.5 decades off, mostly too high, which only just passes, but is no better than guessing one value for all. The 16 free-energy barriers to a first reaction on metals were 26% off, mostly too low, which misses (rev-vdW-DF2 was 26% off, mostly too low, and misses). The 14 free-energy barriers to a layer's decomposition on metals were 51% off, mostly too high, which misses, and is no better than guessing one value for all (rev-vdW-DF2 was 50% off, and misses). The worst was four times too high, in a perfect layer that left its fragments no free site, and 3 more layers gave no value. The 10 chances that a precursor reacts at a collision were 4.2 decades off, too high in 8, which misses, and is no better than guessing one value for all (rev-vdW-DF2 was 4.0 decades off, too high in 8, and misses). About half of those references are our estimates from the dose that saturates a face, whereas the calculation is for its best site. The 12 chances that H₂ or CH₄ reacts at a collision with a metal were 1.6 decades off, too high in 12, which passes (rev-vdW-DF2 was 1.0 decades off, too high in 10, and passes). The 43 full layers' densities were 27% off, which misses. On metals the outcome was right for 42 of 43 molecules that react on heating, and 18 of 27 that leave whole, which misses. Another 5 of its slowest cases hadn't ended. No rate was checked for a precursor of Mo, Ru or Hf, on a native oxide, or for any precursor on a layer.", "In r²SCAN+rVV10, 39 bound states moved by 0.02 eV on average (1% of the binding), and by 0.2 eV at most. The tops of 34 fastest reactions moved by 0.11 eV (11% of the barrier): four were lower by 0.1 to 0.5 eV, and three were higher, the worst by 0.8 and 1.2 eV. Once a slower reaction's top fell by 0.5 eV, which made it the fastest. Both searches share their potentials and their rules for sites, so they can miss the same path.", "Outside the rates, energies are electronic ones, extrapolated to no smearing, with no zero-point, thermal or entropy terms and no spin–orbit coupling. They hold for this slab and coverage, and the slab's size wasn't varied for this case.", "The face is one ideal slab, without steps, defects or impurities other than any that its description names, and it carries one such molecule in each cell.", "These are calculated steps on ideal slabs, and no forecast of whether or where a film grows, even where the methods agree. A rule that we built on such steps called 22 of 50 published cases of selective deposition rightly (44%), where always saying “no selectivity” gets 25.", "The fluorinated Si₃N₄ slab isn't in its lowest form. The values here count from the slab as it was prepared, unless they say otherwise."], "doubts": ["This is one patch of 1.2 nm² of one glass, whose sites differ from each other and from other patches'. Its top has tetrahedra that share an edge, which may be unusually reactive."], "binding": {"value": {"quantity": "adsorption energy, which is negative where it binds. With its sign turned it's the barrier to desorption, if none lies in the way of adsorption", "eV": {"r²SCAN+rVV10": -0.76, "HSE06-D3(BJ)": -0.85, "optB88-vdW": -0.91, "rev-vdW-DF2": -0.7, "ωB97M-V": -0.82}, "agreement": "The slab's 5 methods with dispersion agree on the sign, and span 0.21 eV, or 28% of r²SCAN+rVV10's value."}, "relaxed_poses_above_the_lowest_in_r²SCAN+rVV10_eV": "0.00, 0.00, 0.01, 0.04, 0.06, 0.06. These are the relaxations' own energies, before any search for a lower magnetic state.", "held_by": "1 hydrogen bond between its N and the face's H", "shortest_distances_Å": {"its N to the face's H": 2.03}, "states": {"the surface alone": {"bonded_neighbours_Å": {"H87": "N68 1.01"}, "bader_charges_e": {"H87": 0.43}, "gap_eV": {"r²SCAN+rVV10": 4.07, "HSE06-D3(BJ)": 4.98}, "band_edges_from_the_vacuum_eV": {"r²SCAN+rVV10": {"highest_filled": -6.24, "lowest_empty": -2.17}, "HSE06-D3(BJ)": {"highest_filled": -6.92, "lowest_empty": -1.94}}, "dipole_e_Å": -0.63}, "the free molecule": {"bonded_neighbours_Å": {"Si96": "N110 1.73, C97 1.87, C101 1.87, C105 1.88", "C109": "H112 1.09, H113 1.10, H114 1.10, N110 1.45", "N110": "C109 1.45, C111 1.45, Si96 1.73"}, "bader_charges_e": {"Si96": 3.02, "C109": 0.4, "N110": -1.51}, "homo_lumo_gap_eV": {"r²SCAN+rVV10": 4.76, "HSE06-D3(BJ)": 5.12}}, "the bound molecule": {"bonded_neighbours_Å": {"H87": "N68 1.03", "Si96": "N110 1.76, C105 1.86, C101 1.87, C97 1.88", "C109": "H112 1.09, H113 1.09, H114 1.10, N110 1.47", "N110": "C111 1.46, C109 1.47, Si96 1.76"}, "bader_charges_e": {"H87": 0.47, "Si96": 3.0, "C109": 0.35, "N110": -1.48, "sum over the atoms from the gas": 0.05}, "gap_eV": {"r²SCAN+rVV10": 3.72, "HSE06-D3(BJ)": 4.62}, "dipole_e_Å": -0.38}}, "vibrations": {"method": "r²SCAN+rVV10, harmonic, with imaginary wavenumbers written as negative", "moving_atoms": "C5H16NSi", "zero_point_energy_less_the_reactants_eV": 0.06, "wavenumbers_per_cm": [3119, 3114, 3111, 3109, 3107, 3098, 3095, 3093, 3087, 3044, 3029, 3019, 3016, 3016, 2948, 2942, 1515, 1498, 1490, 1478, 1468, 1465, 1457, 1453, 1449, 1445, 1438, 1433, 1281, 1273, 1269, 1266, 1171, 1152, 1134, 1115, 1069, 959, 861, 849, 846, 763, 755, 751, 693, 689, 677, 665, 585, 401, 347, 330, 272, 257, 248, 225, 210, 196, 184, 173, 163, 134, 132, 90, 73, 47, 41, 31, 23]}, "positions_Å": "N68 7.96 11.23 12.90; H87 7.85 10.76 13.81; Si96 6.20 10.63 16.68; C97 5.10 9.20 16.16; H98 5.65 8.31 15.84; H99 4.47 8.90 17.00; H100 4.43 9.50 15.36; C101 6.48 10.55 18.53; H102 5.54 10.65 19.07; H103 7.14 11.35 18.87; H104 6.93 9.60 18.82; C105 5.34 12.23 16.24; H106 5.86 13.11 16.60; H107 4.34 12.23 16.68; H108 5.21 12.34 15.16; C109 8.60 11.72 15.98; N110 7.74 10.54 15.82; C111 8.52 9.33 16.08; H112 8.06 12.63 15.73; H113 9.45 11.65 15.30; H114 9.00 11.81 17.00; H115 7.90 8.44 15.98; H116 8.98 9.34 17.08; H117 9.34 9.26 15.35"}, "reactions": [{"sort": "exchange of its NMe₂ with the face's N–H", "equation": "N–H* + SiMe₃(NMe₂) → N–SiMe₃* + HNMe₂", "reacting_bonds": {"where_the_path's_search_began": "at an NH bonded to two Si, with that group's own hydrogen", "bonds_to_form": ["H90–N110", "Si96–N72"], "bonds_to_break": ["N72–H90"], "bonds_free_to_break_or_stay": ["Si96–N110"]}, "outcome": "One saddle was found on the path.", "values": [{"quantity": "barrier, from the bound molecule to the highest saddle", "eV": {"r²SCAN+rVV10": 1.15, "HSE06-D3(BJ)": 1.16, "optB88-vdW": 1.13, "rev-vdW-DF2": 1.09, "ωB97M-V": 1.13}, "agreement": "The slab's 5 methods with dispersion span 0.07 eV, or 6% of r²SCAN+rVV10's value."}, {"quantity": "energy of the highest saddle, from the reactants apart", "eV": {"r²SCAN+rVV10": 0.39, "HSE06-D3(BJ)": 0.31, "optB88-vdW": 0.22, "rev-vdW-DF2": 0.39, "ωB97M-V": 0.31}, "agreement": "The slab's 5 methods with dispersion agree on the sign, and span 0.17 eV, or 44% of r²SCAN+rVV10's value."}, {"quantity": "reaction energy with all the products on the surface, from the reactants apart", "eV": {"r²SCAN+rVV10": -0.94, "HSE06-D3(BJ)": -1.14, "optB88-vdW": -1.12, "rev-vdW-DF2": -0.86, "ωB97M-V": -1.04}, "agreement": "The slab's 5 methods with dispersion agree on the sign, and span 0.28 eV, or 30% of r²SCAN+rVV10's value."}, {"quantity": "reaction energy with the by-product in the gas, from the reactants apart", "eV": {"r²SCAN+rVV10": -0.49, "HSE06-D3(BJ)": -0.66, "optB88-vdW": -0.57, "rev-vdW-DF2": -0.46, "ωB97M-V": -0.55}, "agreement": "The slab's 5 methods with dispersion agree on the sign, and span 0.20 eV, or 41% of r²SCAN+rVV10's value."}, {"quantity": "desorption energy of the by-product, which includes the surface's relaxation afterwards, with no barrier searched for", "eV": {"r²SCAN+rVV10": 0.45, "HSE06-D3(BJ)": 0.48, "optB88-vdW": 0.55, "rev-vdW-DF2": 0.39, "ωB97M-V": 0.49}, "agreement": "The slab's 5 methods with dispersion agree on the sign, and span 0.16 eV, or 36% of r²SCAN+rVV10's value."}], "notes": ["Where two minima follow each other on the path, the saddle between them wasn't located. They can differ in conformation or in bonding."], "states": [{"state": "the path's start", "is": "a minimum", "energy_eV": -0.65, "lengths_Å": {"H90–N110": 1.98, "Si96–N72": 3.57, "N72–H90": 1.03, "Si96–N110": 1.75}, "bonded_neighbours_Å": {"N72": "H90 1.03, Si69 1.71, Si59 1.73", "H90": "N72 1.03", "Si96": "N110 1.75, C101 1.86, C105 1.87, C97 1.87", "N110": "C111 1.46, C109 1.46, Si96 1.75"}, "bader_charges_e": {"N72": -2.05, "H90": 0.47, "Si96": 3.01, "N110": -1.5, "sum over the atoms from the gas": 0.05}, "gap_eV": {"r²SCAN+rVV10": 3.55, "HSE06-D3(BJ)": 4.48}, "dipole_e_Å": -0.34}, {"state": "the saddle", "is": "a saddle", "energy_eV": 0.39, "lengths_Å": {"H90–N110": 1.04, "Si96–N72": 2.43, "N72–H90": 1.86, "Si96–N110": 1.91}, "angles_deg": {"N72–H90–N110": 126, "Si96–N110–H90": 97, "H90–N72–Si96": 62, "N110–Si96–N72": 73}, "imaginary_wavenumber_per_cm": 89, "bonded_neighbours_Å": {"N72": "Si69 1.70, Si59 1.72", "H90": "N110 1.04", "Si96": "C101 1.87, C105 1.87, C97 1.90, N110 1.91", "N110": "H90 1.04, C111 1.48, C109 1.48, Si96 1.91"}, "bader_charges_e": {"N72": -2.25, "H90": 0.48, "Si96": 2.95, "N110": -1.33}, "gap_eV": {"r²SCAN+rVV10": 3.59, "HSE06-D3(BJ)": 4.44}, "dipole_e_Å": 0.02}, {"state": "intermediate 1", "is": "a minimum", "energy_eV": 0.29, "lengths_Å": {"H90–N110": 1.02, "Si96–N72": 1.96, "N72–H90": 2.17, "Si96–N110": 2.03}}, {"state": "the path's end", "is": "a minimum", "energy_eV": -0.94, "lengths_Å": {"H90–N110": 1.01, "Si96–N72": 1.74, "N72–H90": 3.48, "Si96–N110": 4.13}, "bonded_neighbours_Å": {"N72": "Si69 1.72, Si59 1.74, Si96 1.74", "H90": "N110 1.01", "Si96": "N72 1.74, C101 1.86, C97 1.87, C105 1.87", "N110": "H90 1.01, C109 1.45, C111 1.45"}, "bader_charges_e": {"N72": -2.39, "H90": 0.37, "Si96": 3.02, "N110": -1.05}, "gap_eV": {"r²SCAN+rVV10": 3.27, "HSE06-D3(BJ)": 4.23}, "dipole_e_Å": -0.62}, {"state": "the surface after the step", "is": "a minimum", "lengths_Å": {"Si96–N72": 1.74}, "bonded_neighbours_Å": {"N72": "Si69 1.72, Si59 1.74, Si96 1.74", "Si96": "N72 1.74, C101 1.86, C97 1.86, C105 1.87"}, "bader_charges_e": {"N72": -2.39, "Si96": 3.02}, "gap_eV": {"r²SCAN+rVV10": 4.01, "HSE06-D3(BJ)": 4.92}, "band_edges_from_the_vacuum_eV": {"r²SCAN+rVV10": {"highest_filled": -6.05, "lowest_empty": -2.04}, "HSE06-D3(BJ)": {"highest_filled": -6.71, "lowest_empty": -1.79}}, "dipole_e_Å": -0.53}, {"state": "the leaving gas", "is": "a molecule of C₂H₇N", "lengths_Å": {"H90–N110": 1.01}, "bonded_neighbours_Å": {"H90": "N110 1.01", "N110": "H90 1.01, C109 1.45, C111 1.45"}, "bader_charges_e": {"H90": 0.34, "N110": -1.03}, "homo_lumo_gap_eV": {"r²SCAN+rVV10": 5.15, "HSE06-D3(BJ)": 5.61}}], "vibrations_at_its_top": {"method": "r²SCAN+rVV10, harmonic, with imaginary wavenumbers written as negative", "moving_atoms": "C5H16N2Si", "zero_point_energy_less_the_reactants_eV": 0.12, "wavenumbers_per_cm": [3148, 3145, 3142, 3129, 3124, 3112, 3101, 3098, 3090, 3074, 3065, 3048, 3034, 3024, 3015, 3004, 1531, 1510, 1501, 1489, 1476, 1463, 1460, 1456, 1451, 1447, 1446, 1439, 1424, 1281, 1274, 1267, 1257, 1228, 1135, 1076, 1049, 1039, 916, 872, 864, 840, 806, 801, 734, 720, 709, 688, 659, 625, 545, 442, 378, 330, 303, 298, 261, 250, 243, 233, 215, 195, 189, 169, 159, 126, 102, 78, 54, 41, 38, -95]}, "positions_Å": {"the saddle": "Si59 -0.07 8.58 12.50; Si69 2.09 9.34 12.92; N72 0.86 8.75 13.94; H90 0.90 7.12 14.84; Si96 0.48 8.78 16.34; C97 0.08 8.47 18.17; H98 0.85 7.93 18.72; H99 -0.01 9.45 18.65; H100 -0.88 7.97 18.34; C101 2.18 9.55 16.41; H102 2.16 10.54 15.95; H103 2.91 8.97 15.85; H104 2.52 9.65 17.44; C105 -1.03 9.75 15.80; H106 -0.73 10.59 15.18; H107 -1.60 10.11 16.67; H108 -1.70 9.13 15.19; C109 1.62 6.17 16.55; N110 0.60 6.95 15.82; C111 -0.70 6.23 15.81; H112 2.57 6.71 16.53; H113 1.74 5.20 16.07; H114 1.31 6.04 17.58; H115 -1.42 6.80 15.24; H116 -1.05 6.13 16.84; H117 -0.56 5.25 15.36", "the surface after the step": "Si59 -0.09 8.58 12.42; Si69 2.11 9.37 12.85; N72 0.84 8.80 13.87; Si96 0.50 8.71 15.57; C97 0.04 6.96 16.04; H98 0.85 6.26 15.85; H99 -0.24 6.89 17.09; H100 -0.82 6.62 15.45; C101 2.01 9.29 16.49; H102 2.24 10.33 16.25; H103 2.89 8.69 16.23; H104 1.86 9.21 17.57; C105 -0.96 9.84 15.92; H106 -0.78 10.83 15.51; H107 -1.14 9.94 16.99; H108 -1.87 9.43 15.47"}}, {"sort": "scission of its Si–NMe₂ bond", "equation": "SiMe₃(NMe₂) → SiMe₃* + NMe₂*, opening one of the face's Si–N bonds", "reacting_bonds": {"where_the_path's_search_began": "with the molecule's Si brought to an NH bonded to two Si, and its N to a Si atom bonded to four N and one Si, across the bond between those", "bonds_to_form": ["Si96–N72", "N110–Si69"], "bonds_to_break": ["Si96–N110", "N72–Si69"]}, "outcome": "One saddle was found on the path.", "doubts": ["Some of these results are doubtful; see the notes after them."], "values": [{"quantity": "barrier, from the bound molecule to the highest saddle", "eV": {"r²SCAN+rVV10": 1.01, "HSE06-D3(BJ)": 1.0, "optB88-vdW": 1.01, "rev-vdW-DF2": 0.97, "ωB97M-V": 1.03}, "agreement": "The slab's 5 methods with dispersion span 0.06 eV, or 6% of r²SCAN+rVV10's value."}, {"quantity": "energy of the highest saddle, from the reactants apart", "eV": {"r²SCAN+rVV10": 0.25, "HSE06-D3(BJ)": 0.15, "optB88-vdW": 0.1, "rev-vdW-DF2": 0.27, "ωB97M-V": 0.2}, "agreement": "The slab's 5 methods with dispersion agree on the sign, and span 0.17 eV, or 68% of r²SCAN+rVV10's value."}, {"quantity": "reaction energy with all the products on the surface, from the reactants apart", "eV": {"r²SCAN+rVV10": -0.77, "HSE06-D3(BJ)": -0.83, "optB88-vdW": -0.95, "rev-vdW-DF2": -0.7, "ωB97M-V": -0.83}, "agreement": "The slab's 5 methods with dispersion agree on the sign, and span 0.25 eV, or 32% of r²SCAN+rVV10's value."}], "notes": ["Where two minima follow each other on the path, the saddle between them wasn't located. They can differ in conformation or in bonding."], "states": [{"state": "the saddle", "is": "a saddle", "energy_eV": 0.25, "lengths_Å": {"Si96–N72": 1.97, "N110–Si69": 1.9, "Si96–N110": 2.31, "N72–Si69": 1.87}, "angles_deg": {"N110–Si96–N72": 69, "Si69–N72–Si96": 102, "Si96–N110–Si69": 90, "N72–Si69–N110": 80}, "imaginary_wavenumber_per_cm": 113, "bonded_neighbours_Å": {"Si69": "N70 1.81, N57 1.82, N72 1.87, N50 1.90, N110 1.90, Si59 2.57", "N72": "H90 1.02, Si59 1.76, Si69 1.87, Si96 1.97", "Si96": "C101 1.88, C105 1.89, C97 1.90, N72 1.97, N110 2.31", "N110": "C109 1.47, C111 1.48, Si69 1.90, Si96 2.31"}, "bader_charges_e": {"Si69": 3.16, "N72": -2.0, "Si96": 2.91, "N110": -1.43, "sum over the atoms from the gas": 0.05}, "gap_eV": {"r²SCAN+rVV10": 3.9, "HSE06-D3(BJ)": 4.8}, "dipole_e_Å": -0.42}, {"state": "the path's end", "is": "a minimum", "energy_eV": -0.77, "lengths_Å": {"Si96–N72": 1.75, "N110–Si69": 1.71, "Si96–N110": 4.03, "N72–Si69": 3.21}, "bonded_neighbours_Å": {"Si69": "N110 1.71, N50 1.75, N70 1.77, N57 1.79", "N72": "H90 1.02, Si59 1.71, Si96 1.75", "Si96": "N72 1.75, C105 1.87, C97 1.87, C101 1.87", "N110": "C111 1.45, C109 1.46, Si69 1.71"}, "bader_charges_e": {"Si69": 3.17, "N72": -1.98, "Si96": 3.02, "N110": -1.55, "sum over the atoms from the gas": 0.07}, "gap_eV": {"r²SCAN+rVV10": 3.66, "HSE06-D3(BJ)": 4.56}, "dipole_e_Å": -0.37}], "notes_on_the_results": {"doubts": ["N72–Si69 parted between intermediate 1 and the path's end, where no saddle was located, so the saddles given are those of other parts of the step."]}}], "other_sorts_that_were_searched": [{"sort": "a swap of its NMe₂ for the face's F", "equation": "F* + SiMe₃(NMe₂) → NMe₂* + SiMe₃F", "outcome": "The potential ranked it behind those above, so DFT didn't follow it."}], "rates": {"about": "Rates are by transition-state theory, from each named method's energies on r²SCAN+rVV10's structures, with a value for each temperature. The spread is the range of the methods' logarithms. rev-vdW-DF2 and optB88-vdW are close kin, so their agreement shows little. Gases are ideal, with their translation, rigid rotation, symmetry number and spin. Calculated vibrations are r²SCAN+rVV10's harmonic ones, of the whole molecule and of the surface's light atoms that it engages. A small imaginary one counts as real, and any under 50 cm⁻¹ is raised to that. Estimated vibrations come from a rule of ours, which turns a gas's rigid motions into soft vibrations and is fitted to calculated ones, so their prefactors are only typical ones. On 919 calculated states, most of them outside that fit, it misses the free energy's thermal part by 12% on average (about 13-fold in a rate at 280 °C), and by far more with bulky ligands, so it's shifted to match a like calculated state where there is one. Every site is taken to cover 0.2 nm², to match the calculated one, to ignore its neighbours and to trap each molecule that strikes it while it's empty. Desorption follows from that by detailed balance. “At once” marks a constant over kT/h, about 10¹³ s⁻¹, where this theory fails and no spread is given. A reaction's rate is how fast an unreacted site is converted for good, if that were its only reaction. A product can fall back until its by-product leaves, or until a further step uses it up, which is assumed to take a second. Only the time that a site spends unreacted is counted, so a rate can exceed that step's. The rate includes the wait for a molecule, so it can't exceed the collisions, and methods that all reach that limit may still differ on the barrier. Tunnelling, other conformers and a weakly bound molecule's free gliding are left out, so the spread isn't the whole error. These are single steps on an ideal face, and not rates of growth.", "celsius": [150, 250, 350, 450], "gas_pressure_Pa": 10, "log10_collisions_with_a_site_per_second": [4.4, 4.3, 4.3, 4.3], "the_whole_molecule": {"vibrations": "calculated", "entropy_of_adsorption_J_per_mol_K_at_250_C_and_1_bar": -190, "desorption": {"log10_prefactor_per_second_at_250_C": 18.0, "arrhenius_activation_energy_eV_at_250_C": {"r²SCAN+rVV10": 0.65, "rev-vdW-DF2": 0.59, "optB88-vdW": 0.8, "HSE06-D3(BJ)": 0.74, "ωB97M-V": 0.71}, "log10_rate_constant_per_second": {"r²SCAN+rVV10": [10.3, 11.8, 12.8, "at once"], "rev-vdW-DF2": [11.0, 12.4, "at once", "at once"], "optB88-vdW": [8.5, 10.4, 11.6, 12.4], "HSE06-D3(BJ)": [9.3, 10.9, 12.1, 12.9], "ωB97M-V": [9.6, 11.2, 12.3, 13.1], "spread": [2.5, 2.0, null, null]}}, "log10_share_of_sites_taken_if_it_did_not_react": {"r²SCAN+rVV10": [-6.0, -7.5, -8.5, -9.2], "rev-vdW-DF2": [-6.6, -8.0, -9.0, -9.6], "optB88-vdW": [-4.1, -6.0, -7.3, -8.2], "HSE06-D3(BJ)": [-4.9, -6.6, -7.8, -8.6], "ωB97M-V": [-5.2, -6.9, -8.0, -8.8], "spread": [2.5, 2.0, 1.7, 1.4]}}, "reactions": [{"equation": "N–H* + SiMe₃(NMe₂) → N–SiMe₃* + HNMe₂", "vibrations": "calculated", "over_its_transition_state_from_the_bound_molecule": {"log10_prefactor_per_second_at_250_C": 11.7, "arrhenius_activation_energy_eV_at_250_C": {"r²SCAN+rVV10": 1.2, "rev-vdW-DF2": 1.14, "optB88-vdW": 1.18, "HSE06-D3(BJ)": 1.21, "ωB97M-V": 1.18}, "log10_rate_constant_per_second": {"r²SCAN+rVV10": [-2.5, 0.2, 2.0, 3.4], "rev-vdW-DF2": [-1.9, 0.7, 2.5, 3.7], "optB88-vdW": [-2.4, 0.3, 2.2, 3.5], "HSE06-D3(BJ)": [-2.7, 0.1, 1.9, 3.3], "ωB97M-V": [-2.4, 0.3, 2.1, 3.5], "spread": [0.8, 0.6, 0.6, 0.4]}}, "log10_reverse_rate_constant_per_second": {"r²SCAN+rVV10": [-5.7, -2.7, -0.6, 0.9], "rev-vdW-DF2": [-4.8, -1.9, 0.0, 1.5], "optB88-vdW": [-5.9, -2.8, -0.7, 0.8], "HSE06-D3(BJ)": [-7.2, -3.8, -1.6, 0.1], "ωB97M-V": [-6.1, -2.9, -0.8, 0.7], "spread": [2.4, 1.9, 1.6, 1.4]}, "desorption_of_its_by_product": {"log10_prefactor_per_second_at_250_C": 15.9, "arrhenius_activation_energy_eV_at_250_C": {"r²SCAN+rVV10": 0.34, "optB88-vdW": 0.44, "HSE06-D3(BJ)": 0.37, "ωB97M-V": 0.38}, "log10_rate_constant_per_second": {"r²SCAN+rVV10": [11.8, 12.6, "at once", "at once"], "rev-vdW-DF2": [12.5, "at once", "at once", "at once"], "optB88-vdW": [10.6, 11.7, 12.3, 12.8], "HSE06-D3(BJ)": [11.5, 12.4, 12.9, "at once"], "ωB97M-V": [11.4, 12.3, 12.8, "at once"], "spread": [1.9, null, null, null]}}, "log10_chance_that_a_colliding_molecule_reacts_before_it_leaves": {"r²SCAN+rVV10": [-12.9, -11.6, -10.8, -10.1], "rev-vdW-DF2": [-12.9, -11.7, -10.8, -10.2], "optB88-vdW": [-10.9, -10.0, -9.4, -9.0], "HSE06-D3(BJ)": [-11.9, -10.9, -10.1, -9.6], "ωB97M-V": [-12.0, -10.9, -10.2, -9.6], "spread": [2.0, 1.7, 1.4, 1.2]}, "log10_rate_per_site_per_second_if_it_were_the_only_reaction": {"r²SCAN+rVV10": [-8.5, -7.3, -6.5, -5.9], "rev-vdW-DF2": [-8.6, -7.4, -6.5, -5.9], "optB88-vdW": [-6.5, -5.7, -5.1, -4.7], "HSE06-D3(BJ)": [-7.6, -6.6, -5.8, -5.3], "ωB97M-V": [-7.6, -6.6, -5.9, -5.3], "spread": [2.1, 1.7, 1.4, 1.2]}}, {"equation": "SiMe₃(NMe₂) → SiMe₃* + NMe₂*, opening one of the face's Si–N bonds", "note": "By r²SCAN+rVV10 at 150 °C its product mostly falls back, so its rate rests on the assumed further step, and would be higher if that is quicker.", "vibrations": "calculated and estimated", "over_its_transition_state_from_the_bound_molecule": {"log10_prefactor_per_second_at_250_C": 10.6, "arrhenius_activation_energy_eV_at_250_C": {"r²SCAN+rVV10": 1.03, "rev-vdW-DF2": 1.0, "optB88-vdW": 1.04, "HSE06-D3(BJ)": 1.03, "ωB97M-V": 1.06}, "log10_rate_constant_per_second": {"r²SCAN+rVV10": [-1.7, 0.6, 2.2, 3.4], "rev-vdW-DF2": [-1.3, 1.0, 2.5, 3.6], "optB88-vdW": [-1.8, 0.6, 2.2, 3.3], "HSE06-D3(BJ)": [-1.7, 0.7, 2.2, 3.4], "ωB97M-V": [-2.0, 0.4, 2.1, 3.2], "spread": [0.7, 0.6, 0.4, 0.4]}}, "log10_reverse_rate_constant_per_second": {"r²SCAN+rVV10": [0.4, 2.8, 4.5, 5.7], "rev-vdW-DF2": [1.0, 3.3, 4.9, 6.0], "optB88-vdW": [0.0, 2.5, 4.2, 5.4], "HSE06-D3(BJ)": [0.9, 3.2, 4.8, 5.9], "ωB97M-V": [0.2, 2.7, 4.3, 5.6], "spread": [1.0, 0.8, 0.7, 0.6]}, "log10_rate_of_first_reaching_its_product_per_site_per_second": {"r²SCAN+rVV10": [-7.7, -6.9, -6.3, -5.9], "rev-vdW-DF2": [-7.9, -7.1, -6.5, -6.0], "optB88-vdW": [-5.9, -5.5, -5.1, -4.8], "HSE06-D3(BJ)": [-6.6, -6.0, -5.5, -5.2], "ωB97M-V": [-7.2, -6.5, -6.0, -5.6], "spread": [2.0, 1.6, 1.4, 1.2]}, "log10_rate_per_site_per_second_if_it_were_the_only_reaction": {"r²SCAN+rVV10": [-8.3, -9.7, -10.8, -11.5], "rev-vdW-DF2": [-9.0, -10.4, -11.4, -12.0], "optB88-vdW": [-6.3, -8.0, -9.3, -10.3], "HSE06-D3(BJ)": [-7.5, -9.2, -10.3, -11.1], "ωB97M-V": [-7.6, -9.1, -10.3, -11.1], "spread": [2.7, 2.4, 2.1, 1.7]}}]}, "run_times": ["placing of the adsorbate's starts, by geometry alone: 6 s on 4 vCPUs (AMD EPYC).", "relaxations with a learned potential, and not DFT, 2 runs (117 atoms): 4 to 58 s each on one shared H100.", "anneals by molecular dynamics, and relaxations with a learned potential, and not DFT, 3 runs (107 to 117 atoms): 42 to 59 s each on one shared H100.", "search for poses with the learned potential PET-MAD-S 1.6.0 and D3 (117 atoms): 2,215 s on 16 vCPUs (AMD EPYC).", "r²SCAN+rVV10 relaxation, with the learned potential PET-MAD choosing the steps, 13 runs (95 to 117 atoms): 29 to 105 s each on 16 vCPUs (AMD EPYC, Intel Xeon).", "r²SCAN+rVV10 single point, with a search for lower electronic states, 16 runs (95 to 117 atoms): 38 to 166 s each on 16 vCPUs (AMD EPYC, Intel Xeon).", "r²SCAN+rVV10 relaxation of a molecule in the DFT code, with the learned potential PET-MAD choosing the steps, 2 runs (10 to 22 atoms): 26 to 38 s each on 8 vCPUs (AMD EPYC, Intel Xeon).", "r²SCAN+rVV10 single point of a molecule in the DFT code, with a search for lower electronic states, 2 runs (10 to 22 atoms): 38 to 120 s each on 8 vCPUs (AMD EPYC, Intel Xeon).", "search for the step's paths with the learned potential PET-MAD and D3(BJ), 3 runs (117 atoms): 5,587 to 6,933 s each on 16 vCPUs (AMD EPYC).", "first guesses at the step's saddles with the learned potential PET-MAD and D3(BJ), 3 runs (117 atoms): 473 to 825 s each on 16 vCPUs (AMD EPYC).", "searches for saddles and their ends with a learned potential, and not DFT, 9 runs (117 atoms): 18 to 361 s each on one shared H100.", "turning groups about their bonds, with no energies, 3 runs: 2 to 4 s each on 4 vCPUs (AMD EPYC).", "checks of the proposed structures with the learned potential PET-MAD and D3(BJ), 3 runs (117 atoms): 148 to 271 s each on 8 vCPUs (AMD EPYC).", "r²SCAN+rVV10 search for saddles and their ends in the DFT code, with the learned potential PET-MAD choosing the steps, 2 runs (117 atoms): 911 to 1,251 s each on 32 vCPUs (Intel Xeon).", "rev-vdW-DF2 single point of a molecule in the DFT code, with a search for lower electronic states, 2 runs (10 to 22 atoms): 26 s each on 8 vCPUs (AMD EPYC, Intel Xeon).", "optB88-vdW single point of a molecule in the DFT code, with a search for lower electronic states, 2 runs (10 to 22 atoms): 13 to 27 s each on 8 vCPUs (AMD EPYC).", "HSE06-D3(BJ) single point of a molecule in the DFT code, with a search for lower electronic states (22 atoms): 30 s on 16 vCPUs (AMD EPYC).", "ωB97M-V single point of a molecule in the DFT code, with a search for lower electronic states (22 atoms): 68 s on 16 vCPUs (AMD EPYC).", "rev-vdW-DF2 single point, with a search for lower electronic states, 2 runs (95 to 117 atoms): 35 to 125 s each on 16 vCPUs (AMD EPYC, Intel Xeon).", "optB88-vdW single point, with a search for lower electronic states, 2 runs (95 to 117 atoms): 53 to 66 s each on 16 vCPUs (AMD EPYC).", "HSE06-D3(BJ) single point, with a search for lower electronic states, 2 runs (95 to 117 atoms): 106 to 213 s each on 16 vCPUs (AMD EPYC).", "ωB97M-V single point, with a search for lower electronic states, 2 runs (95 to 117 atoms): 546 to 602 s each on 16 vCPUs (AMD EPYC, Intel Xeon).", "rev-vdW-DF2 single points on 3 structures in the DFT code, with a search for lower electronic states (117 atoms): 267 s on 16 vCPUs (Intel Xeon).", "optB88-vdW single points on 3 structures in the DFT code, with a search for lower electronic states (117 atoms): 172 s on 16 vCPUs (Intel Xeon).", "HSE06-D3(BJ) single points on 3 structures in the DFT code, with a search for lower electronic states (117 atoms): 392 s on 16 vCPUs (AMD EPYC).", "ωB97M-V single points on 3 structures in the DFT code, with a search for lower electronic states (117 atoms): 2,938 s on 16 vCPUs (Intel Xeon).", "r²SCAN+rVV10 search for saddles and their ends in the DFT code, with the learned potential PET-MAD choosing the steps (117 atoms): 300 s on 16 vCPUs (AMD EPYC).", "HSE06-D3(BJ) single point of a molecule in the DFT code, with a search for lower electronic states (10 atoms): 30 s on 8 vCPUs (Intel Xeon).", "ωB97M-V single point of a molecule in the DFT code, with a search for lower electronic states (10 atoms): 80 s on 8 vCPUs (Intel Xeon).", "rev-vdW-DF2 single points on 4 structures in the DFT code, with a search for lower electronic states (117 atoms): 221 s on 16 vCPUs (AMD EPYC).", "optB88-vdW single points on 4 structures in the DFT code, with a search for lower electronic states (117 atoms): 515 s on 16 vCPUs (Intel Xeon).", "HSE06-D3(BJ) single points on 4 structures in the DFT code, with a search for lower electronic states (117 atoms): 1,112 s on 16 vCPUs (Intel Xeon).", "ωB97M-V single points on 4 structures in the DFT code, with a search for lower electronic states (117 atoms): 2,041 s on 16 vCPUs (AMD EPYC).", "r²SCAN+rVV10 force constants by finite differences in the DFT code, 13 runs (95 to 117 atoms): 48 to 1,420 s each on 16 vCPUs (AMD EPYC, Intel Xeon).", "r²SCAN+rVV10 force constants by finite differences in the DFT code, 2 runs (10 to 22 atoms): 714 to 1,966 s each on 8 vCPUs (AMD EPYC, Intel Xeon)."]}